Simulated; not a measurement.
{"formula": "Mg5Ga2Bi", "space_group": "I4/mcm", "property": "relaxed structure and formation energy", "method": {"name": "r²SCAN", "program": "dft", "known_error": "On alloys and other crystals with few anions or none in our tests, it missed measured formation enthalpies by 0.05 eV per atom and volumes by 1.5% on average. Its competing phases and elements may have used any of our builds. Put on one zero, their energies agreed within 0.13 meV per atom in nine of ten, but about one magnetic run in fifty ended in another state."}, "notes": ["A learned potential took the relaxation's first steps, and DFT finished it. No distortion of lower symmetry was looked for, except any that an order of spins or orbitals brings, so the crystal may be unstable against one.", "The values with spin–orbit coupling rest on a further run, with no atom moved. All the others leave it out.", "The hull is built from a list of measured and predicted phases of these elements, in the same method. Most of those were relaxed by a learned potential and then loosely by DFT, which in a few left the potential's cell as it was.", "Without spin–orbit coupling, which lowers free atoms of Tl, Pb, Bi and Po, the cohesive energy is too high.", "The states at the Fermi level are averaged over about 0.1 eV.", "A label such as Mg1 counts that element's sites, in the structure's order.", "The formation energy is relative to hcp Mg, α-Ga and rhombohedral Bi.", "Our list of phases has no other structure of this formula, so none was compared."], "structure": {"cell": {"a": 7.083, "c": 14.273}, "sites": [["Mg", "4c", 0, 0, 0], ["Mg", "16l", 0.169, 0.669, 0.1326], ["Ga", "8h", 0.3701, 0.8701, 0], ["Bi", "4a", 0, 0, 0.25]], "relaxed_in": "r²SCAN", "before_relaxation": {"source": "a calculated one from the Alexandria database", "space_group": "I4/mcm", "cell": {"a": 7.153, "c": 14.294}, "sites": [["Mg", "4c", 0, 0, 0], ["Mg", "16l", 0.163, 0.663, 0.1378], ["Ga", "8h", 0.3673, 0.8673, 0], ["Bi", "4a", 0, 0, 0.25]]}}, "values": {"formation_energy_eV_per_atom": -0.135, "energy_above_hull_meV_per_atom": 75, "cohesive_energy_eV_per_atom": 2.2, "band_gap_eV": 0.0, "states_at_fermi_level_per_eV_per_atom": 0.41, "unenhanced_sommerfeld_coefficient_mJ_per_K2_per_mol_of_atoms": 0.98, "density_g_per_cm3": 4.36, "volume_Å3_per_atom": 22.38, "magnetic_order": "none", "formation_energy_with_spin_orbit_eV_per_atom": -0.127, "band_gap_with_spin_orbit_eV": 0.0, "states_at_fermi_level_with_spin_orbit_per_eV_per_atom": 0.41, "dimensions_of_bonding": 3, "is_polar": false, "nearest_neighbours_Å": {"Ga–Ga": 2.6, "Mg–Ga": 2.76, "Mg–Bi": 3.12}, "neighbours": {"Mg1": "4 Ga at 2.78 Å, 8 Mg at 3.24 Å and 2 Bi at 3.57 Å", "Mg2": "3 Ga (1 at 2.76 and 2 at 2.85 Å), 2 Bi at 3.12 Å and 3 Mg (2 at 3.24 and 1 at 3.39 Å)", "Ga": "1 Ga at 2.60 Å and 8 Mg (2 at 2.76, 2 at 2.78 and 4 at 2.85 Å)", "Bi": "10 Mg (8 at 3.12 and 2 at 3.57 Å)"}, "lowest_mixture_of_other_formulas": [{"formula": "Mg2Ga", "space_group": "P-62c", "share_of_atoms": 0.562, "formation_energy_eV_per_atom": -0.154, "structure_is_from": "the Materials Project"}, {"formula": "Mg3Bi2", "space_group": "Ia-3", "share_of_atoms": 0.312, "formation_energy_eV_per_atom": -0.324, "structure_is_from": "the Materials Project"}, {"formula": "MgGa", "space_group": "Cmcm", "share_of_atoms": 0.125, "formation_energy_eV_per_atom": -0.173, "structure_is_by_analogy": true}], "energy_above_that_mixture_meV_per_atom": 75}, "notes_on_the_results": {"notes": ["No moments survive from a start with parallel spins."]}, "run_times": {"relaxation_and_ground_state": ["The learned potential PET-MAD, first guess at the structure, which DFT may not use (16 atoms): 10 s on 4 vCPUs (AMD EPYC).", "r²SCAN single point, 4 runs (16 atoms): from 12 s (5×5×5 k-mesh, light settings) to 22 s (32 k-points, spin-polarised) on 4 vCPUs (AMD EPYC), summing to 70 s.", "r²SCAN relaxation, 2 runs (16 atoms): 11 s (147 k-points, 5 steps) and 16 s (245 k-points, 6 steps) on 16 vCPUs (AMD EPYC).", "r²SCAN single point with band energies (16 atoms, 147 k-points, bands at 70 k-points): 13 s on 16 vCPUs (AMD EPYC).", "r²SCAN single point with density of states (16 atoms, 75 k-points, 600-point k-mesh for the density of states): 9 s on 16 vCPUs (AMD EPYC).", "r²SCAN+SOC single point with density of states (16 atoms, 75 k-points, 600-point k-mesh for the density of states): 25 s on 16 vCPUs (AMD EPYC).", "Together these used 25 vCPU-minutes."]}}